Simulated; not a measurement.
{"series": "one dangling bond's passivants (at H103, a dangling bond on Ga, backed by three As) in a stack of HfO₂ on GaAs(110), by the passivant", "what_changes": "the passivant", "about": "These values are gathered from the members' own records, and the series may have further members that aren't given here. A pair of members is compared in the methods that have both. The methods disagree on it if two put it in opposite orders, each by more than any stated margin, and it's otherwise too close to tell if one is within that margin. Signs are counted likewise. A percentage is null where the mean size is within the margin. Agreement between methods doesn't show that they're right.", "quantities": [{"quantity": "the binding energy against the free atoms or radicals, in eV, with the Fermi level at mid-gap in GaAs", "methods_and_checks": ["Plane-wave PAW DFT, with waves that fade out about a cutoff of 510 eV and end at 561, the one k-point (¼, ¼, ¼) and 0.01 eV of Gaussian smearing. The meta-GGA r²SCAN and the screened hybrid HSE06 each relaxed all the atoms, at a fixed lattice. The learned potential PET-MAD proposed the forms. Each defect is in its lowest held charge, and a group such as OH is whole unless a note says otherwise. A layer's band edges are calculated apart, in the same functional on a k-mesh, and lined up by the potential at its inner atoms. They are the bulk material's, and lack a thin layer's confinement, though a monolayer's are those of the lone sheet. A crystal's have r²SCAN's shift from spin–orbit coupling, which nothing else has, and a glass's lie in the tails of its bands. Against 10 measured activation energies of H₂'s reaction with dangling bonds and of the H's loss, with zero-point terms, HSE06 was 0.35 eV off on average (16% of their size). That missed our marks, but beat predicting no change between like cases. The others' mean misses were: HISS 0.36 eV (17%), r²SCAN 0.39 eV (18%). At the Si and Ge of a channel, its barriers counted from H₂ in the gas were on average 0.33 eV too low (21%), and its energies to free an H atom 0.48 eV too high (18%). Some of the measured barriers count from H₂ dissolved in the oxide, which could move that first error by 0.1 eV (6%) either way. Those are all in Si, SiGe, SiC or SiO₂, and no other material's, passivant's or step's energy was checked. r²SCAN's anharmonic X–H stretches were on average 2.6% from 12 measured ones, some of them on free surfaces. That failed our check, as it did no better between like cases than predicting no change. Against 10 measured levels of dangling bonds at Si and SiC under SiO₂, HSE06 was 0.58 eV off on average (28% of the gap). That failed our check, as it did no better between like cases than predicting no change. On Si its +1/0 levels were on average 0.31 eV too low (28%), and its 0/−1 levels 0.13 eV too high (12%). On SiC those of a C adatom over a second-layer C, which may not be the measured centre, were 2.01 eV too high (62%). Against 46 measured levels of main-group defects in bulk crystals, placed in the middle of such stacks' channels, HSE06 gave a value for 43, and was 0.13 eV off on average (7% of the gap). That missed our marks, but beat predicting no change between like cases. Against 24 measured levels of transition metals placed likewise, HSE06 was 0.18 eV off on average (13% of the gap). That passed our check. Against 9 measured levels in insulators, which are less surely assigned, HSE06 gave a value for 7, and was 0.54 eV off on average (8% of the insulator's calculated gap), mostly too low. That missed our marks, but beat predicting no change between like cases. Against 36 measured valence offsets at insulators, HSE06 was 0.73 eV off on average (36% of their size), mostly too low. That missed our marks, but beat predicting no change between like cases. HSE06's isotropic hyperfine couplings were a median of 22% from 9 measured ones. That missed our marks, but beat predicting no change between like cases. For HfO₂ on GaAs(110), the HSE06 barrier for holes from GaAs into amorphous HfO₂, as a mean over its interfaces, is 0.92 eV (38%) over the median of 3 laboratories' measurements, which span 0.8 eV. For HfO₂ on GaAs(110), the HSE06 barrier for electrons from the valence edge of GaAs into amorphous HfO₂, as a mean over its interfaces, is 1.04 eV (32%) under one laboratory's measurement. On HfO₂ on GaAs(110): Its faces' As was allowed to bond to the film's metal but not to O, which sets a large dipole. One As atom there is threefold. In HSE06 the film's bands, and probably its defects' levels with them, lie 1.1 eV lower against the channel than on a cation-terminated (001) face, and the barrier for electrons is 1.0 eV in place of 2.1."], "members": [{"member": "F", "note": "At mid-gap HSE06 has the charge +1 when bare, and 0 with the passivant. The stack was built round an H atom at this site, so a larger passivant may have less room than one that was there as the insulator grew. In HSE06 the passivant isn't only a cap, as it also bonds to other atoms: in charge 0, Hf172. Such a charge's energies aren't those of one bond.", "HSE06": 5.47, "HISS": 5.6, "r²SCAN": 5.77}, {"member": "H", "note": "At mid-gap HSE06 has the charge +1 when bare, and 0 with the passivant. ", "HSE06": 2.69, "HISS": 2.78, "r²SCAN": 2.86}], "agreement": {"margin": 0.05, "all methods": {"on_each_member's_sign": {"agree": 2, "disagree": 0}, "on_each_pair's_order": {"agree": 1, "disagree": 0}}, "HISS against HSE06": {"on_each_member's_sign": {"agree": 2, "disagree": 0}, "on_each_pair's_order": {"agree": 1, "disagree": 0}, "mean_difference": 0.11, "mean_absolute_difference_as_percent_of_the_mean_size": 2.7, "mean_absolute_difference_in_changes_between_members_as_percent_of_their_mean_size": 1.4}, "r²SCAN against HSE06": {"on_each_member's_sign": {"agree": 2, "disagree": 0}, "on_each_pair's_order": {"agree": 1, "disagree": 0}, "mean_difference": 0.235, "mean_absolute_difference_as_percent_of_the_mean_size": 5.8, "mean_absolute_difference_in_changes_between_members_as_percent_of_their_mean_size": 4.7}}}, {"quantity": "the energy that passivation takes up, in eV, with atoms exchanged with their elements and the Fermi level at mid-gap in GaAs", "methods_and_checks": ["Plane-wave PAW DFT, with waves that fade out about a cutoff of 510 eV and end at 561, the one k-point (¼, ¼, ¼) and 0.01 eV of Gaussian smearing. The meta-GGA r²SCAN and the screened hybrid HSE06 each relaxed all the atoms, at a fixed lattice. The learned potential PET-MAD proposed the forms. Each defect is in its lowest held charge, and a group such as OH is whole unless a note says otherwise. A layer's band edges are calculated apart, in the same functional on a k-mesh, and lined up by the potential at its inner atoms. They are the bulk material's, and lack a thin layer's confinement, though a monolayer's are those of the lone sheet. A crystal's have r²SCAN's shift from spin–orbit coupling, which nothing else has, and a glass's lie in the tails of its bands. Against 10 measured activation energies of H₂'s reaction with dangling bonds and of the H's loss, with zero-point terms, HSE06 was 0.35 eV off on average (16% of their size). That missed our marks, but beat predicting no change between like cases. The others' mean misses were: HISS 0.36 eV (17%), r²SCAN 0.39 eV (18%). At the Si and Ge of a channel, its barriers counted from H₂ in the gas were on average 0.33 eV too low (21%), and its energies to free an H atom 0.48 eV too high (18%). Some of the measured barriers count from H₂ dissolved in the oxide, which could move that first error by 0.1 eV (6%) either way. Those are all in Si, SiGe, SiC or SiO₂, and no other material's, passivant's or step's energy was checked. r²SCAN's anharmonic X–H stretches were on average 2.6% from 12 measured ones, some of them on free surfaces. That failed our check, as it did no better between like cases than predicting no change. Against 10 measured levels of dangling bonds at Si and SiC under SiO₂, HSE06 was 0.58 eV off on average (28% of the gap). That failed our check, as it did no better between like cases than predicting no change. On Si its +1/0 levels were on average 0.31 eV too low (28%), and its 0/−1 levels 0.13 eV too high (12%). On SiC those of a C adatom over a second-layer C, which may not be the measured centre, were 2.01 eV too high (62%). Against 46 measured levels of main-group defects in bulk crystals, placed in the middle of such stacks' channels, HSE06 gave a value for 43, and was 0.13 eV off on average (7% of the gap). That missed our marks, but beat predicting no change between like cases. Against 24 measured levels of transition metals placed likewise, HSE06 was 0.18 eV off on average (13% of the gap). That passed our check. Against 9 measured levels in insulators, which are less surely assigned, HSE06 gave a value for 7, and was 0.54 eV off on average (8% of the insulator's calculated gap), mostly too low. That missed our marks, but beat predicting no change between like cases. Against 36 measured valence offsets at insulators, HSE06 was 0.73 eV off on average (36% of their size), mostly too low. That missed our marks, but beat predicting no change between like cases. HSE06's isotropic hyperfine couplings were a median of 22% from 9 measured ones. That missed our marks, but beat predicting no change between like cases. For HfO₂ on GaAs(110), the HSE06 barrier for holes from GaAs into amorphous HfO₂, as a mean over its interfaces, is 0.92 eV (38%) over the median of 3 laboratories' measurements, which span 0.8 eV. For HfO₂ on GaAs(110), the HSE06 barrier for electrons from the valence edge of GaAs into amorphous HfO₂, as a mean over its interfaces, is 1.04 eV (32%) under one laboratory's measurement. On HfO₂ on GaAs(110): Its faces' As was allowed to bond to the film's metal but not to O, which sets a large dipole. One As atom there is threefold. In HSE06 the film's bands, and probably its defects' levels with them, lie 1.1 eV lower against the channel than on a cation-terminated (001) face, and the barrier for electrons is 1.0 eV in place of 2.1."], "members": [{"member": "F", "note": "At mid-gap HSE06 has the charge +1 when bare, and 0 with the passivant. The stack was built round an H atom at this site, so a larger passivant may have less room than one that was there as the insulator grew. In HSE06 the passivant isn't only a cap, as it also bonds to other atoms: in charge 0, Hf172. Such a charge's energies aren't those of one bond.", "HSE06": -4.69, "HISS": -4.95, "r²SCAN": -4.92}, {"member": "H", "note": "At mid-gap HSE06 has the charge +1 when bare, and 0 with the passivant. ", "HSE06": -0.42, "HISS": -0.52, "r²SCAN": -0.52}], "agreement": {"margin": 0.05, "all methods": {"on_each_member's_sign": {"agree": 2, "disagree": 0}, "on_each_pair's_order": {"agree": 1, "disagree": 0}}, "HISS against HSE06": {"on_each_member's_sign": {"agree": 2, "disagree": 0}, "on_each_pair's_order": {"agree": 1, "disagree": 0}, "mean_difference": -0.18, "mean_absolute_difference_as_percent_of_the_mean_size": 7.0, "mean_absolute_difference_in_changes_between_members_as_percent_of_their_mean_size": 3.7}, "r²SCAN against HSE06": {"on_each_member's_sign": {"agree": 2, "disagree": 0}, "on_each_pair's_order": {"agree": 1, "disagree": 0}, "mean_difference": -0.165, "mean_absolute_difference_as_percent_of_the_mean_size": 6.5, "mean_absolute_difference_in_changes_between_members_as_percent_of_their_mean_size": 3.0}}}]}